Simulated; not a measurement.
{"step": "ScI3* → ScI2* + I*", "covered_by": "I*, 6 in the cell, or 5.2 a nm²", "face": "Al₃Sc(111)", "about": "Part of a network of reactions for the thermal atomic layer deposition of Al3Sc on itself. The slab was cut from the crystal at rev-vdW-DF2's lattice (a = 4.094 Å), and is 7.3 Å thick, with its lowest 50% of atoms held and Al and Sc outermost. In rev-vdW-DF2 it had the lowest surface energy of 9 endings of 5 low-index faces that aren't polar, each in its smallest cell, at chemical potentials midway between those of the film's equilibria with its two neighbouring solids. In rev-vdW-DF2's tests of this slab with Cl, CO and an adatom, a finer k-mesh than the energies' moved an energy of adsorption by up to 0.03 eV (2.3%), a wider cell (where the site was the same) by 0.04 eV (2.8%), and more held layers by 0.11 eV (7.6%), where the percentages are of those energies' mean size.", "method": "Plane-wave PAW DFT in our DFT code. rev-vdW-DF2 made the structures and vibrations, from starts that learned potentials proposed, and r²SCAN+rVV10, optB88-vdW and RPBE are single points on those structures. optB88-vdW is close kin to rev-vdW-DF2, so their agreement shows little. RPBE has no dispersion, so it binds large fragments too weakly, to the slab and to each other. A star marks what is adsorbed. Energies are electronic, with no zero-point energy unless they say so. PET-MAD ran with D3 dispersion. The slab is Al48Sc16, with its lowest 32 atoms held, in a cell of 1.16 nm² by 30 Å, with a dipole correction. Its k-mesh is 2×2 shifted for structures and 3×3 shifted for energies, which are extrapolated from a Gaussian smearing of 0.2 eV. Each energy had a search for lower electronic states. rev-vdW-DF2's also tested for a magnet, and the other methods have spin only where it found one. In a bond or a structure the slab's atoms are marked (s) and the layer's (l), and z is from the slab's highest atom under the layer alone. Atoms count as bonded within 1.22 times the sum of their covalent radii plus 0.1 Å, and hollows of different stacking aren't told apart. Wavenumbers are with the slab held still, so by the reduced mass the stretch of a bond to one of its atoms is too low, by up to about half where that atom is much the lighter. The layer is held still too, so the stretch of a heavy atom's bond to one of its light atoms can be several times too low. The layer's copies are spectators, and whatever the equation names is added to them. Every structure has that same count, which stay whole on the slab but are arranged anew, and its energy is taken against the layer alone, as its own search arranged it, which needn't be the lowest way. What is added can squeeze the spectators into the rest of a small cell, which can cost more than on a wide face at this coverage. Only a metal atom that is added, bare or in a complex, may bond to spectators, and not if one of its ligands is their like. Any other bond to one counts as another species, and so as another step. Whether such a layer would form, or last at a process's temperature, isn't tested here. Each reactant and product is at its lowest found, in a cell of its own with the whole layer. But ScI3* was sought by landing the free molecule, so a lower form may lie behind a barrier. A path may pass through such a form, and the values still count from the given one.", "the_layer_alone_in_rev-vdW-DF2": {"copies_by_their_bonds": {"I to 2 Al and 1 Sc": 4, "I to 1 Al and 1 Sc": 2}}, "search": "The learned potential PET-MAD began 36 scans and 80 guesses with the bonds half made, tried tops in 64 further arrangements of the spectators, and refined the lowest.", "known_errors": ["Against 15 barriers of small molecules on Ru, Rh, Ir and NiAl, derived from measurements (three are those of functionals that match molecular beams, one of them RPBE), the mean absolute error was 0.41 eV (46% of the mean size) in rev-vdW-DF2, 0.50 (55%) in r²SCAN+rVV10, 0.35 (39%) in optB88-vdW and 0.16 (18%) in RPBE. On average rev-vdW-DF2 put the 7 from the gas 0.56 eV (77%) too low, the 5 splittings on the surface 0.29 eV (31%) too low and the 3 recombinations 0.28 eV (22%) too high. In rev-vdW-DF2, 29 differences between them of over 0.2 eV (0.87 on average) were 58% off, and 86% had the right sign. So rev-vdW-DF2 missed our pass mark (0.2 eV and 25%, with differences under 50% off and 85% right in sign). RPBE met it. Trends between faces are barely tested. No measured case had a halogen, a precursor or a large ligand, or was on Mo or a silicide.", "In all 26 whole reactions that were checked against tabulated enthalpies (of metal halides, carbonyls and RuO₄), all four methods put the way from the gaseous precursor to the film too far uphill, by a mean 1.6 to 1.9 eV a molecule (47% to 57% of the mean size). Their spread doesn't show this error, and how it's shared among the steps is unknown.", "That check is of clean faces. Among spectators only two values were checked, water's binding among O on Ru and CO's barrier to burning among O on Rh (with 0.44 of a layer, against the measured 0.5), and the mean absolute error was 0.18 eV (20% of the mean size) in rev-vdW-DF2, 0.33 (37%) in r²SCAN+rVV10, 0.18 (21%) in optB88-vdW and 0.27 (30%) in RPBE. These are too few for a pass.", "A lower arrangement may exist. A fragment that is no step's reactant has seldom had such a start.", "Of 161 random states and tops on covered faces, a search twice as long from another seed found one lower by over 0.1 eV for 29 (18%), by 1.12 eV at most, and only a higher one for 25. It found one for 1 of the 2 that had none.", "In 14 random cases with no spin in the narrower cells, VASP's r²SCAN+rVV10 gave the saddles' heights over their two ends within 0.008 eV of this program's on average (1.0% of their mean size), and 0.04 eV at worst."], "outcome": "Its barrier is unknown, which doesn't show that the step is slow. The search with the potential found no path from these reactants to these products. That may mean that the layer leaves it no room or reacts with it, or only that the search failed.", "doubts": ["Some of these results are doubtful; see the notes after them."], "notes_on_the_results": {"doubts": ["In rev-vdW-DF2 1 of 6 starts of ScI3* didn't stay as they were. The lowest of those bonded to a spectator, or changed or pushed off one, 0.50 eV below the given state, which may be short-lived."]}, "run_times": ["a search for a fragment's layers with the learned potential PET-MAD (76 atoms): 1,589 s on 16 vCPUs (AMD EPYC).", "anneals by molecular dynamics, and relaxations with a learned potential, and not DFT (70 atoms): 92 s on one shared H100.", "relaxations with a learned potential, and not DFT (70 atoms): 1 s on one shared H100.", "rev-vdW-DF2 relaxation of a slab in our DFT code, 4 runs (70 atoms): 42 to 53 s each on 16 vCPUs (AMD EPYC).", "rev-vdW-DF2 single point on a slab in our DFT code, with a search for lower electronic states (70 atoms): 193 s on 16 vCPUs (AMD EPYC).", "a search for a fragment's poses with the learned potential PET-MAD (68 atoms): 757 s on 16 vCPUs (AMD EPYC).", "a search for a step's saddles with the learned potential PET-MAD, 2 runs (68 to 74 atoms): 621 to 661 s each on 16 vCPUs (AMD EPYC).", "a search for a fragment's poses among spectators with the learned potential PET-MAD (74 atoms): 834 s on 16 vCPUs (Intel Xeon)."]}